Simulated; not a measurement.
{"formula": "AuInTe2", "space_group": "I-42m", "property": "Raman spectrum", "method": {"name": "harmonic modes at Γ, from force constants by displacements in r²SCAN+rVV10, and Born charges and Raman tensors by perturbation theory in r²SCAN, with Placzek's formula for a powder's areas at 532 nm and 300 K, off resonance", "program": "The DFT code, with our own scripts for the modes, their symmetries and their areas", "known_error": "In our tests on 40 insulators, half of 110 measured Raman lines were met within 1.4%, and nine in ten within 7%; the line of largest area was the one that is measured strongest in 8 of 10 crystals (whose spectra we took from memory), and no efficiency was set against a measured one."}, "notes": ["Strongest means of largest area. Widths aren't calculated, and a narrow line may stand taller.", "Only a few kinds of bond are examined in naming a mode's motion, so it may also stretch others.", "Polar modes are given at their transverse frequencies, with only the Raman area that is scattered within about 15 cm⁻¹ of those. Their longitudinal and oblique waves scatter at other frequencies, and are left out of the lines, the total and the shares.", "Stability away from Γ wasn't calculated.", "The values leave out spin–orbit coupling.", "The remaining notes are on the crystal's structure and ground state.", "The gap in r²SCAN+rVV10 is typically 20 to 30% too narrow, by our tests."], "caution": "Some of these results are doubtful; see the notes after them.", "values": {"lines_allowed_by_symmetry": 14, "strongest_line_cm-1": 114, "strongest_line_percent_of_area": 37, "strongest_line_efficiency_1e-9_per_cm_per_sr": 9700, "total_efficiency_1e-9_per_cm_per_sr": 26000, "lines": [{"frequency_cm-1": 33, "symmetry": "E", "area_percent_of_strongest": null, "kinetic_energy_and_motion": "Au 48%, Te 42%"}, {"frequency_cm-1": 43, "symmetry": "B1", "area_percent_of_strongest": null, "kinetic_energy_and_motion": "In 50%, Te 50%"}, {"frequency_cm-1": 47, "symmetry": "E", "area_percent_of_strongest": null, "kinetic_energy_and_motion": "Au 62%, In 22%, Te 16%"}, {"frequency_cm-1": 47, "symmetry": "B2", "area_percent_of_strongest": null, "kinetic_energy_and_motion": "Au 64%, Te 25%"}, {"frequency_cm-1": 61, "symmetry": "E", "area_percent_of_strongest": 14, "kinetic_energy_and_motion": "Te 62%, In 38%"}, {"frequency_cm-1": 88, "symmetry": "A1", "area_percent_of_strongest": 35, "kinetic_energy_and_motion": "Au 100%"}, {"frequency_cm-1": 114, "symmetry": "A1", "area_percent_of_strongest": 100, "kinetic_energy_and_motion": "Te 100%"}, {"frequency_cm-1": 145, "symmetry": "E", "area_percent_of_strongest": 4, "kinetic_energy_and_motion": "Te 51%, In 49%"}, {"frequency_cm-1": 148, "symmetry": "E", "area_percent_of_strongest": 5, "kinetic_energy_and_motion": "In 60%, Te 38%"}, {"frequency_cm-1": 155, "symmetry": "A1", "area_percent_of_strongest": 73, "kinetic_energy_and_motion": "Te 100%; stretches Au–Te"}, {"frequency_cm-1": 157, "symmetry": "B2", "area_percent_of_strongest": 30, "kinetic_energy_and_motion": "Te 92%; stretches Au–Te"}, {"frequency_cm-1": 159, "symmetry": "B1", "area_percent_of_strongest": 1, "kinetic_energy_and_motion": "Te 50%, In 50%"}, {"frequency_cm-1": 180, "symmetry": "B2", "area_percent_of_strongest": 2, "kinetic_energy_and_motion": "In 62%, Te 38%"}, {"frequency_cm-1": 194, "symmetry": "E", "area_percent_of_strongest": 6, "kinetic_energy_and_motion": "Au 52%, Te 46%; stretches Au–Te"}], "optical_modes_by_where_symmetry_allows_them": {"Raman": "3A1 + 2B1", "Raman and infrared": "3B2 + 6E", "neither Raman nor infrared": "A2"}, "mean_electronic_permittivity": 8.61}, "structure": {"cell": {"a": 6.231, "c": 13.747}, "sites": [["Au", "4e", 0, 0, 0.1033], ["In", "4d", 0, 0.5, 0.25], ["Te", "8i", 0.2084, 0.2084, 0.3784]], "relaxed_in": "r²SCAN+rVV10", "starting_structure": "a calculated one from the Open Quantum Materials Database"}, "ground_state": {"method": "r²SCAN+rVV10", "program": "dft", "energy_above_hull_meV_per_atom": 8, "magnetic_order": "none"}, "notes_on_the_results": {"notes": ["Its lines under 50 cm⁻¹ aren't counted among the strongest, in the shares or in the efficiencies. They lie close to the laser's own line, and their areas go nearly as the inverse square of an unsure frequency. As calculated, and in percent of the strongest line above 50 cm⁻¹, those areas are 13 at 33, under 1 at 43, under 1 at 47 and 2 at 47 cm⁻¹.", "The line at 155 cm⁻¹ is 73% as strong as the strongest, so the calculation's error could make them change places.", "In the vibration at 114 cm⁻¹, with the largest move of an atom taken as 0.1 Å, the first-order changes of length include +0.06 Å for In–Te (2.85 Å long).", "With a least direct gap of only 1.47 eV in r²SCAN+rVV10, the Raman strengths are rough, and in our test a gap of 1.2 eV gave ZnO the wrong strongest line. They grow fast as a gap narrows, so any error in the gap shows in them, and a laser of 2.33 eV that is near the real gap, or above it, gives other strengths, by resonance."]}, "run_times": {"this_property": ["r²SCAN+rVV10 finite-difference Γ-point phonons with their ground state (8 atoms, 75 k-points): 35 s on 16 vCPUs (AMD EPYC).", "r²SCAN DFPT permittivity and Born charges with their ground state (8 atoms, 75 k-points, further k-points of its own for the field's response): 21 s on 16 vCPUs (AMD EPYC).", "r²SCAN DFPT Raman tensors and χ⁽²⁾ with their ground state (8 atoms, 4×4×4 k-mesh, 9×9×9 k-mesh for the density and further k-points of its own for the field's response): 5.8 min on 16 vCPUs (AMD EPYC).", "Together these used 1.8 vCPU-hours."]}}